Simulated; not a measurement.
{"series": "HBr splitting across Al–O in amorphous films", "what_changes": "the film", "about": "These values are gathered from the members' own records, and the series may have further members that aren't given here. A pair of members is compared in the methods that have both. The methods disagree on it if two put it in opposite orders, each by more than any stated margin, and it's otherwise too close to tell if one is within that margin. Signs are counted likewise. A percentage is null where the mean size is within the margin. Agreement between methods doesn't show that they're right.", "quantities": [{"quantity": "the lowest energy of reaction, in eV", "methods_and_checks": ["Plane-wave PAW DFT in VASP 6.6.1, at Γ, in periodic amorphous cells with no surface, which a learned potential quenched or annealed and DFT relaxed. The learned potential PET-MAD searched the bonds, and r²SCAN+rVV10 repeated a few. The other methods are single points at its structures. A molecule H–Y splits across a bond M–X, to give M–Y and X–H. It reacts, with no second one to help it, and energies have no zero-point term. A top is a path's highest saddle, and its barrier counts from the lowest minimum found before it, inside the film. A lowest value is among the few bonds that DFT repeated, and a typical one is a mean over about three near the potential's median. Energies over the free gas include the strain of making room in a cell of fixed volume, which a surface would spare, and which can outweigh the bonds' own energies in a dense film or for a large molecule. At a metal, Y usually ends among several cations, of which M is only one and needn't be the nearest, so a film's different bonds can give much the same products. In a silicate X may have no second Si, so that the reaction there cuts no bridge between two Si. These reactions missed our thin check against measurements: the lowest energies of reaction were about 1.1 eV (530%) too low, the measured ones lay between our lowest and typical ones, and one of three orders was wrong. In small molecules all four functionals put such tops about 0.2 eV (15%) under CCSD(T)'s, so their agreement doesn't bound the error. A typical value is also unsure by about 0.2 eV (11 to 27%), from the choice of bonds. In films with a metal, a harder search moved values by up to 0.4 eV (about half their size), and a large molecule's typical ones by far more."], "members": [{"member": "amorphous Al₂O₃", "note": "M and X stay bonded.", "r²SCAN+rVV10": -0.29, "r²SCAN": 0.12, "rev-vdW-DF2": 0.08, "PBE0-D3(BJ)": -0.59}, {"member": "amorphous Al₂SiO₅", "r²SCAN+rVV10": -0.88, "r²SCAN": -0.51, "rev-vdW-DF2": -0.63, "PBE0-D3(BJ)": -1.01}, {"member": "amorphous Al₃O₃N", "r²SCAN+rVV10": 0.78, "r²SCAN": 1.17, "rev-vdW-DF2": 1.19, "PBE0-D3(BJ)": 0.32}], "agreement": {"margin": 0.1, "all methods": {"on_each_member's_sign": {"agree": 2, "disagree": 1}, "on_each_pair's_order": {"agree": 3, "disagree": 0}}, "r²SCAN against r²SCAN+rVV10": {"on_each_member's_sign": {"agree": 2, "disagree": 1}, "on_each_pair's_order": {"agree": 3, "disagree": 0}, "mean_difference": 0.39, "mean_absolute_difference_as_percent_of_the_mean_size": 60.0, "mean_absolute_difference_in_changes_between_members_as_percent_of_their_mean_size": 2.4}, "rev-vdW-DF2 against r²SCAN+rVV10": {"on_each_member's_sign": {"agree": 2, "disagree": 0, "too_close_to_tell": 1}, "on_each_pair's_order": {"agree": 3, "disagree": 0}, "mean_difference": 0.343, "mean_absolute_difference_as_percent_of_the_mean_size": 52.8, "mean_absolute_difference_in_changes_between_members_as_percent_of_their_mean_size": 9.6}, "PBE0-D3(BJ) against r²SCAN+rVV10": {"on_each_member's_sign": {"agree": 3, "disagree": 0}, "on_each_pair's_order": {"agree": 3, "disagree": 0}, "mean_difference": -0.297, "mean_absolute_difference_as_percent_of_the_mean_size": 45.6, "mean_absolute_difference_in_changes_between_members_as_percent_of_their_mean_size": 19.9}}}, {"quantity": "a typical energy of reaction, in eV", "methods_and_checks": ["Plane-wave PAW DFT in VASP 6.6.1, at Γ, in periodic amorphous cells with no surface, which a learned potential quenched or annealed and DFT relaxed. The learned potential PET-MAD searched the bonds, and r²SCAN+rVV10 repeated a few. The other methods are single points at its structures. A molecule H–Y splits across a bond M–X, to give M–Y and X–H. It reacts, with no second one to help it, and energies have no zero-point term. A top is a path's highest saddle, and its barrier counts from the lowest minimum found before it, inside the film. A lowest value is among the few bonds that DFT repeated, and a typical one is a mean over about three near the potential's median. Energies over the free gas include the strain of making room in a cell of fixed volume, which a surface would spare, and which can outweigh the bonds' own energies in a dense film or for a large molecule. At a metal, Y usually ends among several cations, of which M is only one and needn't be the nearest, so a film's different bonds can give much the same products. In a silicate X may have no second Si, so that the reaction there cuts no bridge between two Si. These reactions missed our thin check against measurements: the lowest energies of reaction were about 1.1 eV (530%) too low, the measured ones lay between our lowest and typical ones, and one of three orders was wrong. In small molecules all four functionals put such tops about 0.2 eV (15%) under CCSD(T)'s, so their agreement doesn't bound the error. A typical value is also unsure by about 0.2 eV (11 to 27%), from the choice of bonds. In films with a metal, a harder search moved values by up to 0.4 eV (about half their size), and a large molecule's typical ones by far more."], "members": [{"member": "amorphous Al₂O₃", "note": "It's over 3 bonds. The potential found a path of this reaction's own at only 6 of 24 random bonds. M and X stay bonded at 2 of them.", "r²SCAN+rVV10": 2.45, "r²SCAN": 2.86, "rev-vdW-DF2": 2.7, "PBE0-D3(BJ)": 2.09}, {"member": "amorphous Al₂SiO₅", "note": "It's over 3 bonds. The potential found a path of this reaction's own at only 9 of 24 random bonds. M and X stay bonded at 1 of them. ", "r²SCAN+rVV10": 1.21, "r²SCAN": 1.62, "rev-vdW-DF2": 1.41, "PBE0-D3(BJ)": 1.01}, {"member": "amorphous Al₃O₃N", "note": "It's over 3 bonds. The potential found a path of this reaction's own at only 13 of 24 random bonds. M and X stay bonded at 2 of them. A doubt at one of them: With the gas taken from the path's start, the film relaxes to a form 5.08 eV over its first, so energies over the bare film may be too high by as much.", "r²SCAN+rVV10": 3.39, "r²SCAN": 3.81, "rev-vdW-DF2": 3.47, "PBE0-D3(BJ)": 2.96}], "agreement": {"margin": 0.1, "all methods": {"on_each_member's_sign": {"agree": 3, "disagree": 0}, "on_each_pair's_order": {"agree": 3, "disagree": 0}}, "r²SCAN against r²SCAN+rVV10": {"on_each_member's_sign": {"agree": 3, "disagree": 0}, "on_each_pair's_order": {"agree": 3, "disagree": 0}, "mean_difference": 0.413, "mean_absolute_difference_as_percent_of_the_mean_size": 17.6, "mean_absolute_difference_in_changes_between_members_as_percent_of_their_mean_size": 0.5}, "rev-vdW-DF2 against r²SCAN+rVV10": {"on_each_member's_sign": {"agree": 3, "disagree": 0}, "on_each_pair's_order": {"agree": 3, "disagree": 0}, "mean_difference": 0.177, "mean_absolute_difference_as_percent_of_the_mean_size": 7.5, "mean_absolute_difference_in_changes_between_members_as_percent_of_their_mean_size": 7.8}, "PBE0-D3(BJ) against r²SCAN+rVV10": {"on_each_member's_sign": {"agree": 3, "disagree": 0}, "on_each_pair's_order": {"agree": 3, "disagree": 0}, "mean_difference": -0.33, "mean_absolute_difference_as_percent_of_the_mean_size": 14.0, "mean_absolute_difference_in_changes_between_members_as_percent_of_their_mean_size": 10.6}}}]}